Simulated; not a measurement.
{"formula": "LiPu3Br8", "space_group": "R-3m", "property": "band gap", "method": {"name": "HSE06, without phonons or spin–orbit coupling", "program": "dft"}, "notes": ["HSE06 exaggerates a metal's splitting of the spins, and can make a half-metal of one that really has no such gap, or no moments.", "The calculation keeps the crystal's symmetry, so it could miss a gap that needs orbitals or charges to order, or atoms to pair.", "The remaining notes are on the crystal's structure and ground state.", "A partly filled 5f shell has several states in r²SCAN, and a calculation can end in one that is up to 0.1 eV per atom above the lowest, with another gap and another ranking of the magnetic orders. In our tests, r²SCAN's volumes for metals with moments on plutonium ran from 6% too small to 10% too large. In our tests, r²SCAN put plutonium's dihalides, Pu₂Cl₅ and Pu₂Br₅ 50 to 150 meV per atom below mixtures of the metal and the trihalide. That is doubtful, since a study of the phase diagram of Pu and PuCl₃ found no lower chloride (Los Alamos report LADC-5728).", "The ground state's moments on plutonium are the spins alone, without the orbital moments that spin–orbit coupling brings. The real moments on plutonium, and their order, may be quite different, and in many such metals they vanish.", "DFT can miss strong correlation in the 5f bands of plutonium, so the real states at the Fermi level may be quite different.", "Without a U, r²SCAN+rVV10 can turn an insulating oxide or halide with moments into a metal.", "r²SCAN+rVV10 can give a metal moments that are too large, or that the real one lacks, and can choose the wrong order."], "caution": "Some of these results are doubtful; see the notes after them.", "structure": {"cell": {"a": 8.524, "c": 18.55}, "sites": [["Li", "3a", 0, 0, 0], ["Pu", "9e", 0.5, 0, 0], ["Br", "6c", 0, 0, 0.2444], ["Br", "18h", 0.159, 0.841, 0.0829]], "relaxed_in": "r²SCAN+rVV10", "starting_structure": "a calculated one from the Alexandria database"}, "values": {"band_gap_eV": 0.0, "gap_of_one_spin_eV": 5.5}, "ground_state": {"method": "r²SCAN+rVV10", "program": "dft", "energy_above_hull_meV_per_atom": 36, "band_gap_eV": 0.0, "band_gap_with_spin_orbit_eV": 0.0, "magnetic_order": "ferromagnetic", "kind_of_order_is_decided_in_this_method": false}, "notes_on_the_results": {"notes": ["It is a half-metal in HSE06: the minority spin has a gap of 5.50 eV, with the Fermi level about 3.9 eV above the gap's lower edge.", "In r²SCAN+rVV10 it is a half-metal too.", "The remaining notes are on the crystal's structure and ground state.", "The magnetic order is undecided, since the lowest states are too close to rank with confidence.", "Spin–orbit coupling takes the ground state's density of states at the Fermi level from 0.47 to 0.59 per eV per atom."], "on_the_method": {"known_error": "In our tests HSE06 and r²SCAN disagreed on which magnets are half-metals, as on Co₂MnSi and Co₂FeSi, and we have no test of one spin's gap against measurement."}}, "run_times": {"this_property": ["HSE06 single point with band energies (12 atoms, 50 k-points, bands at 5 k-points, spin-polarised): 6.2 min on 16 vCPUs (Intel Xeon).", "HSE06 single point with band energies (12 atoms, 50 k-points, bands at 5 k-points, spin-polarised): 27 min on 32 vCPUs (Intel Xeon).", "PBEsol+U single point, 3 runs (12 atoms, 9 k-points, spin-polarised): 20 to 23 s each on 4 vCPUs (Intel Xeon), summing to 64 s.", "PBEsol+U search for the lowest filling of the orbitals (12 atoms, 9 k-points, spin-polarised, light settings): 3.9 min on 4 vCPUs (Intel Xeon).", "Together these used 17 vCPU-hours."]}}